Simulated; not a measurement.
{"formula": "Ti6Sn2As", "space_group": "P-62m", "property": "relaxed structure and formation energy", "method": {"name": "r²SCAN", "program": "dft", "known_error": "On alloys and other crystals with few anions or none in our tests, it missed measured formation enthalpies by 0.05 eV per atom and volumes by 1.5% on average. Its competing phases and elements may have used any of our builds. Put on one zero, their energies agreed within 0.13 meV per atom in nine of ten, but about one magnetic run in fifty ended in another state."}, "notes": ["A learned potential took the relaxation's first steps, and DFT finished it. No distortion of lower symmetry was looked for, except any that an order of spins or orbitals brings, so the crystal may be unstable against one.", "The values with spin–orbit coupling rest on a further run, with no atom moved. All the others leave it out.", "The hull is built from a list of measured and predicted phases of these elements, in the same method. Most of those were relaxed by a learned potential and then loosely by DFT, which in a few left the potential's cell as it was.", "In our tests the cohesive energies of 22 transition metals missed by 0.4 eV per atom on average, and a compound carries its elements' errors in proportion.", "The states at the Fermi level are averaged over about 0.1 eV.", "A label such as Ti1 counts that element's sites, in the structure's order.", "Our list of phases has no other structure of this formula, so none was compared.", "r²SCAN puts grey tin, the reference for Sn, about 0.1 eV per atom too far below white tin, the metal (against the real difference in Mehl et al., arXiv:2010.07168). So a metal's formation energy can be about 0.1 eV too high for each Sn atom, as our fit to measured intermetallics also finds, with a wide scatter. That changes its energy above the hull only where elemental Sn is a competing phase."], "structure": {"cell": {"a": 7.179, "c": 3.612}, "sites": [["Ti", "3f", 0.2452, 0, 0], ["Ti", "3g", 0.616, 0, 0.5], ["Sn", "2c", "1/3", "2/3", 0], ["As", "1b", 0, 0, 0.5]], "relaxed_in": "r²SCAN", "before_relaxation": {"source": "a calculated one from the Open Quantum Materials Database", "space_group": "P-62m", "cell": {"a": 7.233, "c": 3.571}, "sites": [["Ti", "3f", 0.2471, 0, 0], ["Ti", "3g", 0.6202, 0, 0.5], ["Sn", "2c", "1/3", "2/3", 0], ["As", "1b", 0, 0, 0.5]]}}, "values": {"formation_energy_eV_per_atom": -0.568, "energy_above_hull_meV_per_atom": 0, "cohesive_energy_eV_per_atom": 4.73, "band_gap_eV": 0.0, "states_at_fermi_level_per_eV_per_atom": 0.55, "unenhanced_sommerfeld_coefficient_mJ_per_K2_per_mol_of_atoms": 1.3, "density_g_per_cm3": 6.18, "volume_Å3_per_atom": 17.91, "magnetic_order": "none", "formation_energy_with_spin_orbit_eV_per_atom": -0.569, "band_gap_with_spin_orbit_eV": 0.0, "states_at_fermi_level_with_spin_orbit_per_eV_per_atom": 0.55, "dimensions_of_bonding": 3, "is_polar": false, "nearest_neighbours_Å": {"Ti–As": 2.52, "Ti–Sn": 2.76}, "neighbours": {"Ti1": "2 As at 2.52 Å, 2 Sn at 2.76 Å and 8 Ti (4 at 3.02, 2 at 3.05 and 2 at 3.22 Å)", "Ti2": "1 As at 2.76 Å, 4 Sn at 2.87 Å and 6 Ti (4 at 3.02 and 2 at 3.22 Å)", "Sn": "9 Ti (3 at 2.76 and 6 at 2.87 Å)", "As": "9 Ti (6 at 2.52 and 3 at 2.76 Å) [AsTi₉ tricapped trigonal prism]"}, "shortest_distances_of_other_pairs_Å": {"Sn–Sn": 3.61}, "lowest_mixture_of_other_formulas": [{"formula": "Ti2Sn", "space_group": "P6_3/mmc", "share_of_atoms": 0.667, "formation_energy_eV_per_atom": -0.382, "structure_is_from": "the Materials Project"}, {"formula": "Ti2As", "space_group": "Pnma", "share_of_atoms": 0.333, "formation_energy_eV_per_atom": -0.938, "structure_is_from": "OQMD"}], "energy_above_that_mixture_meV_per_atom": 0}, "notes_on_the_results": {"notes": ["The formation energy is relative to ω-Ti (lower in r²SCAN than its usual form), grey Sn and black As (not its usual form).", "The relaxed crystal is itself among the listed phases, one from OQMD.", "No lower state came from starting with parallel or opposed spins. The first, coarse run had moments, which died in the relaxation."]}, "run_times": {"relaxation_and_ground_state": ["The learned potential PET-MAD, first guess at the structure, which DFT may not use (9 atoms): 12 s on 4 vCPUs (Intel Xeon).", "r²SCAN single point, 12 runs: from 7 s (9 atoms, 250 k-points, light settings) to 56 s (18 atoms, 180 k-points, spin-polarised, light settings) on 4 vCPUs, summing to 4.8 min.", "r²SCAN relaxation, 2 runs (9 atoms, 275 k-points, spin-polarised, 7 steps): 17 to 22 s each on 16 vCPUs (AMD EPYC).", "r²SCAN single point with band energies (9 atoms, 396 k-points, bands at 132 k-points): 31 s on 4 vCPUs (Intel Xeon 6975P-C).", "r²SCAN single point with density of states (9 atoms, 128 k-points, 1,024-point k-mesh for the density of states): 15 s on 4 vCPUs (Intel Xeon 6975P-C).", "r²SCAN+SOC single point with density of states (9 atoms, 128 k-points, 1,024-point k-mesh for the density of states): 4.8 min on 4 vCPUs (AMD EPYC 7R43).", "Together these used 53 vCPU-minutes."]}}